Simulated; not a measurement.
{"formula": "NaBaSc(BO3)2", "space_group": "R-3", "property": "Bader charges", "method": {"name": "r²SCAN, with Bader's analysis of the density", "program": "our DFT code", "known_error": "In our tests on over 100 crystals, our DFT code's and VASP's mean charges of an element differed by 0.01 e in the median, and by about 0.3 e at most, in perchlorates, where our DFT code's match a calculation with all the electrons."}, "notes": ["A Bader charge is not an oxidation state: in a salt it's usually smaller, and in an alloy it also counts how the atoms share the space.", "Our own script averages the atoms' charges, and gives any maximum of the density on a bond between two like atoms of a non-metal or metalloid to those atoms.", "The remaining notes are on the crystal's structure and ground state.", "The gap in r²SCAN is typically 20 to 30% too narrow, by our tests."], "structure": {"cell": {"a": 5.242, "c": 34.639}, "sites": [["Na", "6c", 0, 0, 0.1235], ["Ba", "6c", 0, 0, 0.3969], ["Sc", "3a", 0, 0, 0], ["Sc", "3b", 0, 0, 0.5], ["B", "6c", 0, 0, 0.204], ["B", "6c", 0, 0, 0.2972], ["O", "18f", 0.0311, 0.5152, 0.37], ["O", "18f", 0.0336, 0.4703, 0.8702]], "relaxed_in": "r²SCAN", "starting_structure": "a calculated one from the Materials Project"}, "values": {"mean_charges_e": {"Na": 0.89, "Ba": 1.62, "Sc": 2.16, "B": 2.4, "O": -1.58}, "mean_basin_volumes_Å3": {"Na": 9.3, "Ba": 23.3, "Sc": 8.3, "B": 1.6, "O": 15.6}}, "ground_state": {"method": "r²SCAN", "program": "our DFT code", "energy_above_hull_meV_per_atom": 0, "magnetic_order": "none"}, "run_times": {"this_property": ["Our DFT code, r²SCAN single point with Bader charges (22 atoms, 196 k-points): 9 s on 16 vCPUs (AMD EPYC)."]}}